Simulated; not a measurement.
{"formula": "CrTaS4", "space_group": "P2/m", "property": "orbital make-up of the electronic states", "method": {"name": "r²SCAN+rVV10, with Löwdin's projections of the states", "program": "our DFT code", "known_error": "In our tests on 61 crystals, our DFT code and VASP agreed within 0.05 eV on a centre and 1 point on a share nine times in ten, but another choice of orbitals often changes a share by 10 to 60% of itself, and typically moves a centre by 0.1 eV, or by 0.3 for an early metal's d and 0.7 for a metal's p."}, "notes": ["Our DFT code projects the states on free atoms' orbitals, made orthogonal by Löwdin's method, and our own script averages over energy, so counts and shares are approximate.", "A shell's centre is the mean energy of the middle 80% of its filled states, over all its element's atoms, and its marks are the means around their 10% and 90% points. Its count includes its share of the bonds, so a formally empty shell has one too.", "Energies are from the Fermi level, and states are counted down to −17 eV. A shell may have gaps between its marks, so its centre is a mean and needn't be a level. Weight in a distant band can pull a mark far out, and the centre too.", "Densities of states are of both spins, and are converged to about 5%, except beside narrow peaks and in dips. Those at the Fermi level are averaged over about 0.1 eV, so beside a steep edge they take in its tail.", "The rest of the states lies in shells that aren't named, such as most elements' outer s, or in no orbital, as between the atoms. Most metals' empty p shells aren't projected on, so their neighbours' counts and shares take in part of that weight.", "These states are calculated without spin–orbit coupling, which would split Ta 5d.", "The remaining notes are on the crystal's structure and ground state.", "r²SCAN+rVV10 can give a metal moments that are too large, or that the real one lacks, and can choose the wrong order."], "caution": "The crystal's structure or ground state is in some doubt; see the notes after the results.", "values": {"filled_shells": {"Cr 3d": {"electrons_per_atom": 4.8, "centre_eV": -2.3, "lower_mark_eV": -5.6, "upper_mark_eV": -0.7}, "Ta 5d": {"electrons_per_atom": 3.5, "centre_eV": null, "lower_mark_eV": null, "upper_mark_eV": -1.9}, "S 3p": {"electrons_per_atom": 4.5, "centre_eV": -3.07, "lower_mark_eV": -5.1, "upper_mark_eV": -1.0}}, "states_at_the_fermi_level_per_eV_per_atom": 0.045, "mean_states_per_eV_per_atom_in_ranges_from_the_fermi_level": {"−1.5 to 0 eV": 0.57, "−0.3 to 0 eV": 0.18, "0 to 0.3 eV": 0.052, "0 to 1.5 eV": 0.28}, "shares_at_the_fermi_level_percent": {"S 3p": 67, "Ta 5d": 22, "Cr 3d": 8, "the rest": 4}, "states_at_the_fermi_level_per_eV_per_atom_of_its_element": {"Cr 3d": 0.021, "Ta 5d": 0.058, "S 3p": 0.045}}, "structure": {"cell": {"a": 5.83, "b": 3.44, "c": 6.241, "beta": 107.82}, "sites": [["Cr", "1a", 0, 0, 0], ["Ta", "1e", 0.5, 0.5, 0], ["S", "2m", 0.2507, 0, 0.7572], ["S", "2n", 0.2375, 0.5, 0.2344]], "relaxed_in": "r²SCAN+rVV10", "starting_structure": "a calculated one from the Alexandria database"}, "ground_state": {"method": "r²SCAN+rVV10", "program": "our DFT code", "energy_above_hull_meV_per_atom": 12, "magnetic_order": "antiferromagnetic"}, "notes_on_the_results": {"notes": ["Part of Ta 5d lies far down, among the s bands, which pull its lower mark down to −11.0 eV, and can pull its centre too, which comes out at −4.42 eV, so neither is given as a value.", "Within 1.5 eV of the Fermi level the density of states, per eV and atom and averaged over about 0.1 eV, is highest (1.01) at −0.70 eV. Within 1.5 eV of the Fermi level it is lowest (0.032) at +0.05 eV.", "The remaining notes are on the crystal's structure and ground state.", "The crystal lies 12 meV per atom above another structure of this formula, one built by analogy in space group C2.", "The ground state's bands, in r²SCAN+rVV10, touch or overlap only slightly, and that functional can close a real gap."]}, "run_times": {"this_property": ["Our DFT code, r²SCAN+rVV10 single point with density of states (12 atoms, 200 k-points, 1,330-point k-mesh for the density of states, spin-polarised): 55 s on 16 vCPUs (AMD EPYC)."]}}